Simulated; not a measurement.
{"property": "adsorption energy", "adsorbate": "C4F6", "adsorbate_name": "hexafluorobutadiene", "adsorbate_formula": "C4F6", "surface": "a free sheet of graphene", "series": ["Adsorption of the fluorocarbons on a free sheet of graphene, changing the carbon frame", "Adsorption of C4F6 on layered materials, changing the material"], "definition": "The energy of the slab with one adsorbate, less those of the relaxed clean slab and the free adsorbate, so that a negative one means binding. It has no zero-point, thermal or spin–orbit term.", "method": "Plane-wave PAW DFT, with a dipole correction and Gaussian smearing of 0.2 eV, extrapolated to none. r²SCAN+rVV10 relaxed the slabs at a cutoff of 570 eV with a shifted 3×3 mesh. rev-vdW-DF2 and RPBE-D3 are self-consistent single points on those structures, at 510 eV. D3 is the dftd3 library's, with zero damping for RPBE. The free adsorbate is in a box, at Γ with 0.01 eV of smearing, relaxed from a conformer that the learned potential OrbMol chose. The DFT code's cutoffs are the middle of a smooth edge, and its single points have its search for lower electronic states. The slab's runs have no spin.", "slab": "The sheet has the bulk crystal's lattice, and one atom is held so that it can't drift. Its cell has 50 C, and one adsorbate on one side, which is 0.77 per nm².", "search": "The learned potential PET-MAD with D3 and another learned potential proposed poses from 240 starts and 56 further moves. DFT took a few steps in 5 trials, and went on to relax 3. The search was for the whole molecule, and didn't look for its reactions, whose products may lie much lower. Starts were put in contact, so a barrier may lie between the gas and a structure here.", "known_errors": "Against 9 measured energies of hydrocarbons, N₂ and CO on graphite or graphene, r²SCAN+rVV10 passed our check. It missed them by 0.01 eV on average (3% of their mean), and changes between like cases by 0.02 eV (7%). The other methods' errors in the energies were 6% in rev-vdW-DF2 and 6% in RPBE-D3. None of those adsorbates had F, so this case counts as unchecked. In 76 adsorptions of molecules on silicon and, less often, its oxide and nitride, mostly weak ones, the mean differences from our values corrected to CCSD(T) were 8% (0.05 eV) for r²SCAN+rVV10, 10% for rev-vdW-DF2, 12% for ωB97M-V, 15% for RPBE-D3 and 17% for HSE06-D3. In 70 random cases, two searches that were at least as thorough as this one differed by over 0.05 eV in five (by up to 1.2 eV, or about 50%), and in a sixth only one of them found a minimum with the molecule whole. So a lower structure is missed in a few per cent or more. In 25 cases, 1.3 to 2 times the area moved the energy by 0.02 eV on average (1%), and 0.19 at most. In 27 cases on nine crystalline faces, a slab half as thick again moved it by 0.01 eV on average (1%) and 0.08 at most, but on rutile TiO₂(110) the thickness moved it by up to 0.3 eV (12%).", "adsorption_energy_eV": {"r²SCAN+rVV10": -0.49, "rev-vdW-DF2": -0.4, "RPBE-D3": -0.29}, "agreement": "The 3 functionals agree on the sign. They span 0.20 eV, or 41% of r²SCAN+rVV10's value.", "in_r²SCAN+rVV10": {"geometry": {"about": "A bond here is a distance within 0.4 Å of the sum of two covalent radii, or 0.3 Å with H.", "binding": "No atom of it is within bonding distance of the surface, and it has no ordinary hydrogen bond.", "pair_that_comes_nearest_to_a_bond_ang": {"adsorbate C to surface C": 3.23}, "height_of_its_lowest_F_over_the_outermost_C_ang": 3.13, "largest_move_in_the_slab_but_for_H_ang": {"C": 0.07}, "shortest_distance_to_its_periodic_images_ang": 6.34}, "parts_of_the_energy_eV": {"straining_the_slab": 0.0, "straining_the_adsorbate": 0.06, "between_its_periodic_images_without_the_slab": 0.0, "joining_the_two_in_those_shapes": -0.55}, "rVV10's_term_within_the_whole_eV": -0.35, "bader_charges_e": {"net_on_the_adsorbate's_atoms": -0.03}, "dipole_of_the_free_adsorbate_debye": 1.0, "work_function_clean_and_covered_eV": [4.27, 4.28], "other_relaxed_structures": [{"binding": "No atom of it is within bonding distance of the surface, and it has no ordinary hydrogen bond.", "energy_from_the_same_zero_eV": -0.44}], "structure": {"about": "In Å, from the slab's nearest atom, with z along the outward normal.", "cell_ang": [[12.274, 0.0, 0.0], [-6.137, 10.629, 0.0], [0.0, 0.0, 21.0]], "adsorbate": ["F -0.61 4.52 3.10", "C -0.59 3.20 3.11", "F -1.79 2.69 3.11", "C 0.56 2.51 3.13", "F 1.70 3.20 3.13", "C 0.69 1.07 3.14", "F -0.46 0.38 3.14", "C 1.83 0.37 3.12", "F 1.85 -0.94 3.11", "F 3.04 0.89 3.11"], "nearest_atoms_of_the_slab": ["C 0.00 0.00 0.00", "C 1.23 -0.71 -0.02", "C 0.00 4.25 -0.06", "C 2.46 0.00 -0.03", "C 1.23 3.54 -0.06", "C -1.23 2.12 -0.04", "C -1.23 3.54 -0.05", "C 2.46 1.42 -0.05", "C 0.00 1.42 -0.04", "C 1.23 2.13 -0.06", "C 1.23 -2.13 -0.02", "C 0.00 5.67 -0.05", "C -1.23 -0.71 0.00", "C 2.46 4.25 -0.05", "C -2.45 1.42 -0.03", "C 3.68 2.13 -0.04", "C -2.45 4.25 -0.04", "C 3.68 -0.71 -0.03", "C 4.91 1.42 -0.04", "C -1.23 6.38 -0.04", "C -3.68 2.13 -0.03", "C 2.46 -2.83 -0.02", "C -2.45 0.00 -0.01", "C 3.68 3.54 -0.05", "C 4.91 0.00 -0.03", "C -3.68 3.54 -0.03", "C -2.45 5.67 -0.03", "C 3.68 -2.13 -0.03"]}}, "orbital_levels_from_the_vacuum_eV": {"about": "An empty level within 1.2 eV of the vacuum is left out.", "r²SCAN+rVV10": {"free_adsorbate": {"highest_filled": -6.39, "lowest_empty": -1.8}}}, "runs_below": "They are those on the slab with its adsorbate, and any that ran out of memory. The references' had like inputs, and are left out with their warnings. The first steps were stopped after six on purpose, which the DFT code can call a failure.", "run_times": ["relaxations with a learned potential, and not DFT (60 atoms): 43 s on one shared H100.", "search for poses with the learned potential PET-MAD-S 1.6.0 and D3 (60 atoms): 808 s on 16 vCPUs (AMD EPYC).", "r²SCAN+rVV10 first steps from several poses in the DFT code, 2 runs (60 atoms): 335 to 349 s each on 8 vCPUs (AMD EPYC, Intel Xeon).", "r²SCAN+rVV10 relaxation, 3 runs (60 atoms): 40 to 521 s each on 8 vCPUs (AMD EPYC, Intel Xeon).", "r²SCAN+rVV10 single point, 2 runs (60 atoms): 104 to 105 s each on 8 vCPUs (Intel Xeon).", "rev-vdW-DF2 and RPBE single points (60 atoms): 50 s on 8 vCPUs (AMD EPYC)."]}